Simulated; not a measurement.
{"formula": "BeSiAsP", "space_group": "I2_12_12_1", "property": "relaxed structure and formation energy", "method": {"name": "r²SCAN", "program": "dft", "known_error": "On compounds other than oxides and halides in our tests, it missed measured formation enthalpies by 0.06 eV per atom and volumes by 1.6% on average. Its competing phases and elements may have used any of our builds. Put on one zero, their energies agreed within 0.13 meV per atom in nine of ten, but about one magnetic run in fifty ended in another state."}, "notes": ["A learned potential took the relaxation's first steps, and DFT finished it. No distortion of lower symmetry was looked for, except any that an order of spins or orbitals brings, so the crystal may be unstable against one.", "The hull is built from a list of measured and predicted phases of these elements, in the same method. Most of those were relaxed by a learned potential and then loosely by DFT, which in a few left the potential's cell as it was.", "The formation energy is relative to hcp Be, diamond Si, black As (not its usual form) and black P (measured enthalpies usually start from red P or else from white P, which lies higher).", "The gap in r²SCAN is typically 20 to 30% too narrow, by our tests."], "values": {"formation_energy_eV_per_atom": -0.366, "energy_above_hull_meV_per_atom": 8, "cohesive_energy_eV_per_atom": 4.05, "band_gap_eV": 1.16, "gap_is_direct": false, "least_direct_gap_eV": 1.37, "density_g_per_cm3": 3.34, "volume_Å3_per_atom": 17.79, "magnetic_order": "none", "dimensions_of_bonding": 3, "is_polar": false, "nearest_neighbours_Å": {"Be–P": 2.19, "Be–As": 2.24, "Si–P": 2.27}, "neighbours": {"Be": "2 P at 2.19 Å and 2 As at 2.24 Å [BeP₂As₂ tetrahedron, angles 105 to 111°]", "Si": "2 P at 2.27 Å and 2 As at 2.34 Å [SiP₂As₂ tetrahedron]", "As": "2 Be at 2.24 Å and 2 Si at 2.34 Å", "P": "2 Be at 2.19 Å and 2 Si at 2.27 Å"}, "shortest_distances_of_other_pairs_Å": {"Be–Be": 3.6, "Be–Si": 3.62, "Si–Si": 3.63}, "lowest_mixture_of_other_formulas": [{"formula": "BeSiAs2", "space_group": "I-42d", "share_of_atoms": 0.5, "formation_energy_eV_per_atom": -0.296, "structure_is_from": "the Materials Project"}, {"formula": "BeSiP2", "space_group": "I-42d", "share_of_atoms": 0.5, "formation_energy_eV_per_atom": -0.453, "structure_is_from": "the Materials Project"}], "energy_above_that_mixture_meV_per_atom": 8}, "structure": {"cell": {"a": 5.221, "b": 5.233, "c": 10.416}, "sites": [["Be", "4c", 0, 0.25, 0.119], ["Si", "4c", 0, 0.25, 0.6213], ["As", "4a", 0.7692, 0, 0.25], ["P", "4b", 0.25, 0.0107, 0]], "relaxed_in": "r²SCAN", "before_relaxation": {"source": "a calculated one from the Open Quantum Materials Database", "space_group": "I2_12_12_1", "cell": {"a": 5.235, "b": 5.25, "c": 10.488}, "sites": [["Be", "4c", 0, 0.25, 0.1181], ["Si", "4c", 0, 0.25, 0.621], ["As", "4a", 0.7729, 0, 0.25], ["P", "4b", 0.25, 0.0128, 0]]}}, "notes_on_the_results": {"notes": ["Through its 2 As and 2 P, Be shares corners with 4 Be (Be–P/As–Be 110 to 115°) and 8 Si. Through its 2 As and 2 P, Si shares corners with 8 Be and 4 Si (Si–P/As–Si 106°).", "Another structure of this formula, one from OQMD in space group Cc, lies 5 meV per atom below the crystal, which counts as a tie, and has nearly the same volume.", "No moments survive from a start with parallel spins.", "The band gap is indirect, from Γ to the zone-boundary point k = (0, 0, 1). The least direct gap lies at Γ. Here k is in the reciprocal axes of the conventional cell."]}, "run_times": {"relaxation_and_ground_state": ["The learned potential PET-MAD, first guess at the structure, which DFT may not use (8 atoms): 11 s on 4 vCPUs (Intel Xeon).", "r²SCAN single point, 2 runs (8 atoms): 8 s (72 k-points, spin-polarised) and 14 s (245 k-points) on 4 vCPUs (AMD EPYC).", "r²SCAN relaxation (8 atoms, 72 k-points, 6 steps): 12 s on 4 vCPUs (AMD EPYC).", "r²SCAN single point with band energies, 2 runs (8 atoms, 72 k-points): 7 s (bands at 8 k-points) and 14 s (bands at 91 k-points) on 4 vCPUs (AMD EPYC).", "Together these used 4.4 vCPU-minutes."]}}